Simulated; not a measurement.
{"formula": "Zr4Cr", "space_group": "I4/m", "property": "relaxed structure and formation energy", "method": {"name": "r²SCAN", "program": "dft", "known_error": "On magnetic metals in our tests, it missed measured formation enthalpies by 0.08 eV per atom and volumes by 2% on average. Its competing phases and elements may have used any of our builds. Put on one zero, their energies agreed within 0.13 meV per atom in nine of ten, but about one magnetic run in fifty ended in another state."}, "notes": ["A learned potential took the relaxation's first steps, and DFT finished it. No distortion of lower symmetry was looked for, except any that an order of spins or orbitals brings, so the crystal may be unstable against one.", "The hull is built from a list of measured and predicted phases of these elements, in the same method. Most of those were relaxed by a learned potential and then loosely by DFT, which in a few left the potential's cell as it was.", "In our tests the cohesive energies of 22 transition metals missed by 0.4 eV per atom on average, and a compound carries its elements' errors in proportion.", "The states at the Fermi level are averaged over about 0.1 eV.", "The formation energy is relative to ω-Zr (lower in r²SCAN than its usual form) and antiferromagnetic bcc Cr.", "Our list of phases has no other structure of this formula, so none was compared.", "r²SCAN puts the magnetic metals Cr, Fe and Co too low in energy beside many of their compounds, so one that has been made can seem unstable, most of all where that element is among its competing phases. In our tests, the formation energies of CoSb, Co₂P, Zr₂Co, HfCo₂, FeGe, FeSi and Cr₃Si lay about 0.1 to 0.2 eV per atom above measured ones, but those of Pt's alloys with Cr or Fe (CrPt₃, FePt, FePt₃ and Fe₃Pt) lay about as far below.", "r²SCAN can give a metal moments that are too large, or that the real one lacks, and can choose the wrong order."], "caution": "Some of these results are doubtful; see the notes after them.", "values": {"formation_energy_eV_per_atom": 0.116, "energy_above_hull_meV_per_atom": 116, "cohesive_energy_eV_per_atom": 5.13, "band_gap_eV": 0.0, "states_at_fermi_level_per_eV_per_atom": 1.23, "unenhanced_sommerfeld_coefficient_mJ_per_K2_per_mol_of_atoms": 2.9, "density_g_per_cm3": 6.38, "volume_Å3_per_atom": 21.71, "magnetic_order": "antiferromagnetic", "kind_of_order_is_decided_in_this_method": true, "net_moment_μB_per_formula_unit": 0.0, "dimensions_of_bonding": 3, "is_polar": false, "nearest_neighbours_Å": {"Zr–Cr": 2.95}, "neighbours": {"Zr": "2 Cr at 2.95 Å and 11 Zr at 3.11 to 3.69 Å [1 more Cr at 3.69 Å]", "Cr": "8 Zr at 2.95 Å and 2 Cr at 3.39 Å"}, "lowest_mixture_of_other_formulas": [{"formula": "Zr", "share_of_atoms": 0.8}, {"formula": "Cr", "share_of_atoms": 0.2}], "energy_above_that_mixture_meV_per_atom": 116}, "structure": {"cell": {"a": 8.009, "c": 3.386}, "sites": [["Zr", "8h", 0.2118, 0.4091, 0], ["Cr", "2a", 0, 0, 0]], "relaxed_in": "r²SCAN", "before_relaxation": {"source": "a calculated one from the Alexandria database", "space_group": "I4/m", "cell": {"a": 7.885, "c": 3.34}, "sites": [["Zr", "8h", 0.2307, 0.4144, 0], ["Cr", "2a", 0, 0, 0]]}}, "notes_on_the_results": {"notes": ["In its magnetic order, a distortion strains the crystal by up to 1.5% and shifts atoms by up to 0.03 Å, which is averaged out in the structure that is given."]}, "run_times": {"relaxation_and_ground_state": ["The learned potential PET-OMat, first guess at the structure, which DFT may not use (5 atoms): 11 s on 4 vCPUs (AMD EPYC).", "r²SCAN single point, 6 runs (spin-polarised): from 15 s (5 atoms, 81 k-points) to 44 s (5 atoms, 768 k-points, light settings) on 4 vCPUs (Intel Xeon), summing to 2.7 min.", "r²SCAN single point, 6 runs (spin-polarised): from 6 s (10 atoms, 160 k-points, light settings) to 2.3 min (20 atoms, 192 k-points, light settings) on 16 vCPUs, summing to 4.5 min.", "r²SCAN relaxation, 2 runs (spin-polarised): 25 s (5 atoms, 375 k-points, 9 steps) and 30 s (10 atoms, 216 k-points, 8 steps) on 16 vCPUs.", "r²SCAN single point with band energies (10 atoms, 486 k-points, bands at 533 k-points, spin-polarised): 96 s on 16 vCPUs (Intel Xeon).", "Together these used 2.1 vCPU-hours."]}}